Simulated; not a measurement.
{"formula": "K2LiBaBr5", "space_group": "Cmc2_1", "property": "spin–orbit splittings at the band edges", "method": {"name": "r²SCAN with spin–orbit coupling", "program": "dft", "known_error": "In our tests on 11 semiconductors with no atom heavier than tellurium, r²SCAN's split-off energies were typically 5% under the measured ones (in Carrier and Wei, arXiv:cond-mat/0403409), while its gaps are usually too narrow, and its spin splittings have had only one test against measurement (Sakano et al., arXiv:1205.3005)."}, "notes": ["The bands, and so the gap, were made self-consistent with spin–orbit coupling, with no atom moved.", "Coordinates of k are in the reciprocal axes of the conventional cell.", "The remaining notes are on the crystal's structure and ground state.", "The gap of a halide in r²SCAN+rVV10 is typically 25 to 35% too narrow, by our tests."], "caution": "The crystal's structure or ground state is in some doubt; see the notes after the results.", "values": {"r²SCAN_gap_without_the_coupling_eV": 4.92, "r²SCAN_gap_with_the_coupling_eV": 4.82, "valence_top_at": "near k = (0.01, 0.01, 0)", "conduction_bottom_at": "zone-boundary point k = (0, 1, 0)", "valence_spin_splitting_meV": 2, "valence_spin_splitting_coefficient_α_eV_Å": 0.1, "conduction_spin_splitting_meV": 0, "conduction_spin_splitting_coefficient_α_eV_Å": "under 0.05"}, "structure": {"cell": {"a": 4.734, "b": 18.61, "c": 12.656}, "sites": [["K", "4a", 0, 0.1512, 0], ["K", "4a", 0, 0.1894, 0.3044], ["Li", "4a", 0, 0.5, 0.3978], ["Ba", "4a", 0, 0.0972, 0.6325], ["Br", "4a", 0, -0.0182, 0.8455], ["Br", "4a", 0, 0.3401, 0.9724], ["Br", "4a", 0, 0.363, 0.3132], ["Br", "4a", 0, 0.2724, 0.6438], ["Br", "4a", 0, 0.527, 1.0931]], "relaxed_in": "r²SCAN+rVV10", "starting_structure": "a calculated one from the Alexandria database"}, "ground_state": {"method": "r²SCAN+rVV10", "program": "dft", "energy_above_hull_meV_per_atom": 18, "magnetic_order": "none"}, "notes_on_the_results": {"notes": ["Without the coupling, neither edge is a threefold level that lies clear of the other bands, so no split-off energy is given.", "Spins at the valence edge: the band's two branches lie 2.0 meV apart. The edge lies 0.019 Å⁻¹ from Γ, where time reversal makes them meet, and under 1 meV higher than the band there. Near Γ they part by 2αk, with a linear coefficient α of 0.10 eV Å along [0 1 0], under 0.05 along [1 0 0], and next to nothing at right angles to both. The edge's offset is partly in a direction with less splitting, and parts the levels only as 0.010 Å⁻¹ would at the largest α. The spins keep mostly to one axis, along [1 0 0]. Their component along it makes up 94% of their squared length, with each direction of k weighted by its splitting squared. But the spin–orbit field that splits the branches keeps less to one axis than the spins do, since they follow it more fully along some axes than along others. The field's share, which is the largest α² over the sum of α² along α's three principal axes, is 82%, and counts as the overall share. Rashba's pattern makes up 27% of the spins' squared length, with the same weights.", "Spins at the conduction edge: the band's two branches lie within 1 meV of each other. Near the zone-boundary point k = (0, 1, 0) they have no splitting that is linear in k, or one with a coefficient under 0.05 eV Å. The fit gives about 0.018, which is too small to be resolved here.", "The remaining notes are on the crystal's structure and ground state.", "The crystal's relaxation moved far from the starting structure."]}, "run_times": {"this_property": ["r²SCAN single point, 2 runs (18 atoms): 27 s (20 k-points) and 46 s (80 k-points) on 4 vCPUs (Intel Xeon).", "r²SCAN single point with band energies (18 atoms, 20 k-points, bands at 48 k-points): 21 s on 16 vCPUs (Intel Xeon).", "r²SCAN single point with band energies (18 atoms, 20 k-points, bands at 8 k-points): 31 s on 4 vCPUs (Intel Xeon).", "r²SCAN+SOC single point with band energies (18 atoms, 20 k-points, with a search for the band edges over many further k-points): 2.0 min on 16 vCPUs (Intel Xeon).", "Together these used 45 vCPU-minutes."]}}